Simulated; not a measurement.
{"formula": "C28H26N4O4", "space_group": "P-1", "property": "effective masses", "method": {"name": "r²SCAN+rVV10 without spin–orbit coupling or phonons, as the bare bands' conductivity masses, averaged over each edge's carriers at 300 K", "program": "The DFT code and BoltzTraP2 26.3.1"}, "notes": ["A carrier's mass is the harmonic mean over directions.", "The distance to the next band is the least at one k-point, among the states within 0.1 eV of the edge.", "A density-of-states mass gives the effective density of states at 300 K, and can lie under the conductivity mass where a band isn't parabolic.", "Values are capped at 50 mₑ. A heavier mass is only rough, and the interpolation's noise can make it far too light.", "Coordinates of k are in the reciprocal axes of the conventional cell.", "The remaining notes are on the crystal's structure and ground state.", "In a crystal of molecules, the gap in r²SCAN+rVV10 was typically 35 to 45% narrower than by G₀W₀ in our tests."], "caution": "Some of these results are doubtful; see the notes after them.", "structure": {"cell": {"a": 5.319, "b": 9.305, "c": 12.34, "alpha": 81.74, "beta": 89.05, "gamma": 77.54}, "sites": [["C", "2i", 0.0256, 0.1143, 0.2741], ["C", "2i", 0.0617, 0.6625, 0.8395], ["C", "2i", 0.0825, 0.664, 0.2258], ["C", "2i", 0.0942, 0.5971, 0.3345], ["C", "2i", 0.2088, 0.8522, 0.6728], ["C", "2i", 0.2313, 0.8319, 0.0717], ["C", "2i", 0.2506, 0.7554, 0.1877], ["C", "2i", 0.2736, 0.6214, 0.4065], ["C", "2i", 0.2722, 0.9633, 0.5885], ["C", "2i", 0.2969, 0.6177, 0.7899], ["C", "2i", 0.372, 0.7135, 0.7056], ["C", "2i", 0.4344, 0.7764, 0.26], ["C", "2i", 0.4455, 0.7103, 0.3687], ["C", "2i", 0.4709, 0.7898, 0.0053], ["H", "2i", 0.0384, 0.4736, 0.6376], ["H", "2i", -0.0034, 0.5925, 0.9074], ["H", "2i", 0.0607, 0.3527, 0.8299], ["H", "2i", 0.0718, 0.8061, 0.0286], ["H", "2i", 0.1586, 0.0087, 0.2982], ["H", "2i", 0.131, 0.0683, 0.5683], ["H", "2i", 0.1889, 0.9528, 0.0684], ["H", "2i", 0.2816, 0.5708, 0.4916], ["H", "2i", 0.3645, 0.1563, 0.129], ["H", "2i", 0.4168, 0.5097, 0.819], ["H", "2i", 0.4141, 0.2705, 0.5755], ["H", "2i", 0.4317, 0.1539, 0.7692], ["H", "2i", 0.4449, 0.3162, 0.3343], ["O", "2i", 0.3551, 0.3179, 0.9673], ["O", "2i", 0.4697, 0.8813, 0.9127], ["N", "2i", 0.0974, 0.2061, 0.1923], ["N", "2i", 0.4888, 0.9406, 0.5389]], "relaxed_in": "r²SCAN+rVV10", "starting_structure": "a measured one from the Crystallography Open Database"}, "values": {"electron_mass_mₑ": 5.9, "electron_masses_by_direction_mₑ": {"along a": 2.1, "at 2° from the normal to the ab plane": "over 50", "at 10° from the normal to the ac plane": "over 50"}, "electron_density_of_states_mass_mₑ": 6.7, "effective_density_of_conduction_states_at_300_K_per_cm3": 4.3e+20, "conduction_bottom_at": "zone-boundary point k = (0.5, 0, −0.5)", "distance_to_the_next_conduction_band_eV": 0.96, "hole_mass_mₑ": 13, "hole_masses_by_direction_mₑ": {"at 11° from a": 5.8, "at 13° from the normal to the ac plane": 26, "normal to the ab plane": "over 50"}, "hole_density_of_states_mass_mₑ": 7.6, "effective_density_of_valence_states_at_300_K_per_cm3": 5.2e+20, "valence_top_at": "zone-boundary point k = (0.5, 0, 0)", "distance_to_the_next_valence_band_eV": 0.03}, "ground_state": {"method": "r²SCAN+rVV10", "program": "dft", "energy_above_hull_meV_per_atom": 207, "magnetic_order": "none"}, "notes_on_the_results": {"notes": ["Electrons, whose edge lies at the zone-boundary point k = (0.5, 0, −0.5): 2.06 mₑ along a, 62 at 2° from the normal to the ab plane and 210 at 10° from the normal to the ac plane, with a harmonic mean of 5.92. Their density-of-states mass, with all bands and valleys, is 6.68 mₑ. At the edge's own wavevector, the next band lies 1.06 eV higher. Among the states within 0.1 eV of the edge, that vertical distance falls to about 0.96 eV.", "Holes, whose edge lies at the zone-boundary point k = (0.5, 0, 0): 5.79 mₑ at 11° from a, 25.9 at 13° from the normal to the ac plane and 82 normal to the ab plane, with a harmonic mean of 13.4. Their density-of-states mass, with all bands and valleys, is 7.58 mₑ. At the edge's own wavevector, the next band lies 0.17 eV lower. Among the states within 0.1 eV of the edge, that vertical distance falls to about 0.03 eV.", "HSE06 puts the conduction bottom at zone-boundary point k = (0.5, 0.5, 0.5), so the electrons' masses may differ from these.", "HSE06 puts the valence top at zone-boundary point k = (0.5, 0.5, 0.5), so the holes' masses may differ from these.", "The remaining notes are on the crystal's structure and ground state.", "Its volume ends 6% smaller than in the measured structure from which it began. The calculation leaves out thermal and zero-point expansion."], "on_the_method": {"known_error": "We have no test on crystals of molecules or on bands as narrow as its electrons' and holes', whose masses depend strongly on the functional, and whose real carriers often hop as small polarons."}}, "run_times": {"this_property": ["r²SCAN+rVV10 single point with band energies, 4 runs (62 atoms, 20 k-points): from 27 s (bands at 251 k-points) to 39 s (bands at 52 k-points) on 16 vCPUs, summing to 2.2 min.", "BoltzTraP2, band interpolation and Boltzmann transport (62 atoms, 7 bands, 271 irreducible k-points): 3 s on 4 vCPUs (AMD EPYC).", "Together these used 35 vCPU-minutes."]}}